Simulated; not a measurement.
{"formula": "NiCrO(PO4)", "space_group": "C2/c", "property": "relaxed structure and formation energy", "method": {"name": "r²SCAN+U (U = 2.4 eV on Ni and 1 eV on Cr)", "program": "dft", "known_error": "On oxides and halides with a U in our tests, it missed measured formation enthalpies by 0.03 eV per atom and volumes by 1% on average. Its competing phases and elements may have used one too. Put on one zero, their energies agreed within 0.13 meV per atom in nine of ten, but about one magnetic run in fifty ended in another state."}, "notes": ["A learned potential took the relaxation's first steps, and DFT finished it. No distortion of lower symmetry was looked for, except any that an order of spins or orbitals brings, so the crystal may be unstable against one.", "The hull is built from a list of measured and predicted phases of these elements, in the same method. Most of those were relaxed by a learned potential and then loosely by DFT, which in a few left the potential's cell as it was.", "The energies of the metals with a U, and of O₂, F₂ and Cl₂, each have a shift that is fitted to measured formation enthalpies.", "A label such as O1 counts that element's sites, in the structure's order.", "The formation energy is relative to Ni's fitted energy, Cr's fitted energy, black P (measured enthalpies usually start from red P or else from white P, which lies higher) and O₂'s fitted energy.", "Our list of phases has no other structure of this formula, so none was compared.", "The relaxed crystal is itself among the listed phases, one from the Materials Project.", "In our tests on oxides, the gap in r²SCAN with a U missed measured ones by 0.5 eV on average, and was about as often too wide as too narrow.", "r²SCAN+U can choose the wrong magnetic order, or give one to a crystal that really has none."], "caution": "Some of these results are doubtful; see the notes after them.", "structure": {"cell": {"a": 7.515, "b": 7.532, "c": 7.095, "beta": 121.72}, "sites": [["Ni", "4a", 0, 0, 0], ["Cr", "4c", 0.25, 0.25, 0], ["P", "4e", 0, 0.3778, 0.25], ["O", "4e", 0, 0.8623, 0.25], ["O", "8f", 0.0672, 0.2552, 0.1259], ["O", "8f", 0.1874, 0.4977, 0.4005]], "relaxed_in": "r²SCAN+U (U = 2.4 eV on Ni and 1 eV on Cr)", "before_relaxation": {"source": "a calculated one from the Materials Project", "space_group": "C2/c", "cell": {"a": 7.481, "b": 7.499, "c": 7.097, "beta": 121.49}, "sites": [["Ni", "4a", 0, 0, 0], ["Cr", "4c", 0.25, 0.25, 0], ["P", "4e", 0, 0.3772, 0.25], ["O", "4e", 0, 0.864, 0.25], ["O", "8f", 0.0667, 0.2546, 0.1253], ["O", "8f", 0.1874, 0.4972, 0.3994]]}}, "values": {"formation_energy_eV_per_atom": -2.2, "energy_above_hull_meV_per_atom": 0, "band_gap_eV": 2.49, "gap_is_direct": true, "least_direct_gap_eV": 2.49, "density_g_per_cm3": 4.31, "volume_Å3_per_atom": 10.67, "magnetic_order": "ferrimagnetic", "kind_of_order_is_decided_in_this_method": true, "net_moment_μB_per_formula_unit": 1.0, "dimensions_of_bonding": 3, "is_polar": false, "nearest_neighbours_Å": {"P–O": 1.53, "Cr–O": 1.97, "Ni–O": 2.05}, "neighbours": {"Ni": "6 O (2 at 2.05 and 4 at 2.07 Å) [NiO₆ octahedron, angles 77 to 103°]", "Cr": "6 O (2 at 1.97, 2 at 1.99 and 2 at 2.00 Å) [CrO₆ octahedron, angles 81 to 99°]", "P": "4 O (2 at 1.53 and 2 at 1.54 Å)", "O1": "2 Cr at 1.97 Å and 2 Ni at 2.05 Å", "O2": "1 P at 1.53 Å, 1 Cr at 1.99 Å and 1 Ni at 2.07 Å", "O3": "1 P at 1.54 Å, 1 Cr at 2.00 Å and 1 Ni at 2.07 Å"}, "shortest_distances_of_other_pairs_Å": {"Ni–Cr": 2.66, "Ni–Ni": 3.55, "Cr–Cr": 3.56}, "lowest_mixture_of_other_formulas": [{"formula": "Ni3(PO4)2", "space_group": "P2_1/c", "share_of_atoms": 0.542, "formation_energy_eV_per_atom": -1.996, "structure_is_from": "the Materials Project"}, {"formula": "CrPO4", "space_group": "Imma", "share_of_atoms": 0.25, "formation_energy_eV_per_atom": -2.47, "structure_is_from": "the Materials Project"}, {"formula": "Cr2O3", "space_group": "R-3c", "share_of_atoms": 0.208, "formation_energy_eV_per_atom": -2.375, "structure_is_from": "the Materials Project"}], "energy_above_that_mixture_meV_per_atom": -7}, "notes_on_the_results": {"notes": ["Through its 6 O, Ni shares faces with 2 Cr, and corners with 2 Ni (Ni–O–Ni 119°), 2 Cr and 4 P. Through its 6 O, Cr shares faces with 2 Ni, and corners with 2 Ni, 2 Cr (Cr–O–Cr 129°) and 4 P. Through its 4 O, P shares corners with 4 Ni and 4 Cr.", "In rougher runs, whose k-points may differ, another magnetic order lies only 1.0 meV per Ni or Cr atom above the one that is given, and has a gap in r²SCAN+U that is about 0.5 eV wider.", "Occupations of the d shells' natural orbitals, out of 1 for each spin, with U = 1 eV on Cr and 2.4 eV on Ni: Ni, majority 1.00 × 3, 0.99 × 2 and minority 1.00 × 2, 0.99, 0.17, 0.11; Cr, majority 0.99, 0.98 × 2, 0.34, 0.25 and minority 0.25, 0.20, 0.10, 0.09, 0.08.", "The band gap is direct, at the zone-boundary point k = (0, 1, 0). Both edges of the gap belong to the majority spin. Here k is in the reciprocal axes of the conventional cell."]}, "run_times": {"relaxation_and_ground_state": ["r²SCAN+U single point, 16 runs: from 12 s (16 atoms, 32 k-points, light settings) to 25 s (32 atoms, 16 k-points, spin-polarised, light settings) on 4 vCPUs (AMD EPYC), summing to 4.9 min.", "r²SCAN+U single point, 4 runs (spin-polarised): from 17 s (16 atoms, 243 k-points) to 42 s (32 atoms, 128 k-points) on 16 vCPUs (AMD EPYC), summing to 95 s.", "r²SCAN+U relaxation, 3 runs (spin-polarised): from 13 s (16 atoms, 60 k-points, 6 steps) to 34 s (32 atoms, 30 k-points, 5 steps) on 16 vCPUs (AMD EPYC), summing to 64 s.", "r²SCAN+U single point with band energies, 2 runs (16 atoms, 256 k-points, spin-polarised): 16 s (bands at 5 k-points) and 27 s (bands at 125 k-points) on 16 vCPUs (AMD EPYC).", "Together these used 74 vCPU-minutes."]}}